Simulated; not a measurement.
{"subject": "Diffusion of one Y adatom on bare θ-TaN(0001), ending in Ta", "series": ["Adatoms on bare θ-TaN(0001), ending in Ta, in which the adatom changes", "Y adatoms on bare faces of compounds and semiconductors, in which the substrate changes"], "substrate": "The cell has Ta₄₈N₃₆ and one adatom, in 10.15 × 10.15 Å at 120°, and is 24.1 Å high. The slab was cut from the bulk crystal, with 7 atomic layers, and Ta outermost on both sides. The lowest 3 are held at the bulk's places. Its lattice constants are r²SCAN+rVV10's. θ-TaN has the structure of WC, and isn't the usual hexagonal phase, ε. Barrier films are mostly cubic or amorphous. The clean slab was relaxed in each semilocal method, also from one random shake, which found nothing lower by over 0.02 eV.", "method": {"rev-vdW-DF2": "Plane-wave PAW in the DFT code, with a cutoff of 510 eV (the middle of a smooth one), 3 × 3 k-points centred on Γ, Gaussian smearing of 0.15 eV extrapolated to zero, and a dipole correction. Sites and saddles were run without spin, unless a test of each found a lower magnetic state. Each site and saddle is converged to 0.03 eV/Å on DFT's own forces, and each saddle's DFT curvature along its path is negative or nearly zero, unless a doubt says otherwise. Forces had an SCF tolerance of 1e-6 eV an atom, which is looser than the default. Each energy had the default, and the program's search for lower electronic states. In a magnetic slab that search keeps the order of the slab's moments.", "r²SCAN+rVV10": "Converged in the same way in the same cell, with a cutoff of 510 eV. Its points began at rev-vdW-DF2's, and it had no search of its own for other sites or paths.", "RPBE": "Converged in the same way in the same cell, with a cutoff of 510 eV. Its points began at rev-vdW-DF2's, and it had no search of its own for other sites or paths.", "search": "The learned potential PET-MAD-S v1.6.0 and then PET-OMat-S v1.0.0, corrected to this case's 30 rev-vdW-DF2 points, proposed the structures. From 6 unlike places it found 1 site and traced 1 path between sites. Exchange with the surface's atoms isn't covered. Every energy here is DFT's, but which sites a saddle joins, and the stability of each point in other directions, rest on that corrected potential.", "left_out": "The energies have no zero-point or thermal part, and no spin–orbit coupling. The cell is neutral, and the surface has no defects but those named."}, "known_errors": ["Against 87 measured barriers on flat faces, mostly of metals, r²SCAN+rVV10's median error is 26% (0.08 eV), more often too high than too low, which misses our mark of 20%. Between cases that share an adatom or a substrate and differ by over 0.1 eV, it has the right order in 169 of 186 pairs, with a mean error of 47% of the mean difference. The measurements have errors too, and those of different laboratories sometimes differ severalfold. Only 9 of them aren't on metals (Ge(001), Si(001), TiO2(110), graphene), and there the median error is 31% (0.09 eV), or 26% in PBEsol.", "Against 26 measured adsorption energies of metal atoms, nearly all on metals, r²SCAN+rVV10's median error is 26% (0.53 eV; always guessing the measured median gives 15%), and it binds too strongly in 21. That misses our mark of 10%.", "A harder search from other starts, begun on another potential, was made for 19 random cases of this sort (4 slower ones, on the less symmetric faces above all, had not ended, and may do worse). It changed 1 of 18 barriers by over 0.03 eV (+0.12 eV), and 3 more had a value in only one of the searches. Rearranged structures are only met by chance, and it met one over 0.1 eV below the usual search's lowest in 4 of those cases. In one its lowest site was 0.1 eV (3%) lower.", "Thicker or wider slabs of this sort weren't tried with an adatom."], "meanings": "An adsorption energy is from the clean slab and the free atom, and is negative where the atom binds. A barrier for hopping is the highest saddle on the lowest route that was found from the adatom's lowest site to a copy of it, less that site's energy. A structure counts as rearranged, and not as a site, if an atom of the slab has left its place, or if the adatom lies over 2 Å below where it would touch the slab from above (by covalent radii).", "doubts": ["Some of these results are doubtful; see the notes after them."], "energies_eV": {"barrier for hopping, in the easiest direction": {"rev-vdW-DF2": 0.103, "r²SCAN+rVV10": 0.122, "RPBE": 0.105}, "adsorption energy": {"rev-vdW-DF2": -5.201, "r²SCAN+rVV10": -5.501, "RPBE": -4.768}}, "agreement_between_methods": ["The barrier for hopping spans 0.019 eV among these 3 methods, or 17% of their mean size.", "The adsorption energy spans 0.733 eV among these 3 methods, or 14% of their mean size.", "They agree on the sign of each energy that more than one of them gives."], "rates_per_second": {"about": "At 25, 100, 250 and 400 °C, for crossing one copy of that saddle from the site that its barrier counts from, by transition-state theory with no tunnelling or recrossing. Every method takes rev-vdW-DF2's prefactors, which treat the adatom alone, on a held slab, as a quantum harmonic oscillator. The prefactors haven't been checked against measurements, and an error of 0.1 eV in a barrier changes a rate 49-fold at 25 °C and 5.6-fold at 400 °C.", "hopping, in the easiest direction": {"prefactor": "1.7e12, 1.7e12, 1.7e12, 1.7e12 (from vibrations of 1.3, 1.3 and 5.2 THz at the site, and 1.0 and 5.3 THz across the saddle)", "note": "The barrier is under 3 kT from 250 °C in rev-vdW-DF2, r²SCAN+rVV10 and RPBE. The motion is then no longer by separate hops, and the rate is only a scale.", "rev-vdW-DF2": "3.0e10, 6.8e10, 1.7e11, 2.8e11", "r²SCAN+rVV10": "1.5e10, 3.8e10, 1.1e11, 2.0e11", "RPBE": "2.8e10, 6.4e10, 1.6e11, 2.7e11", "fastest_over_slowest": "2.1, 1.8, 1.5, 1.4"}}, "routes_in_rev-vdW-DF2": {"barrier for hopping, in the easiest direction": "Routes of this height span the whole plane. On the corrected potential one of them has 1 move, of 2.9 Å, and advances by (0.0, 2.9) Å."}, "sites_and_saddles_in_rev-vdW-DF2": {"lowest site": {"nearest_neighbours_A": "3 Ta at 3.00", "height_over_the_clean_slab's_outermost_atom_A": 2.42, "most_displaced_atom_of_the_slab": "Ta, by 0.04 Å", "adatom's_Bader_charge_e": 1.03, "adatom's_Hirshfeld_moment_muB": 0.0, "change_in_the_work_function_eV": -1.66, "atoms_around_the_adatom_A": "Y 0.00 0.00 0.00; Ta 0.86 -1.49 -2.46; Ta 0.86 1.49 -2.46; Ta -1.72 0.00 -2.46; Ta 3.37 0.00 -2.40; Ta -1.69 -2.92 -2.40; Ta -1.69 2.92 -2.40"}, "saddle of the hop": {"energy_over_the_lowest_site_eV": 0.103, "nearest_neighbours_A": "1 Ta at 2.99, 1 Ta at 3.00, 1 Ta at 3.07", "height_over_the_clean_slab's_outermost_atom_A": 2.47, "most_displaced_atom_of_the_slab": "Ta, by 0.05 Å", "adatom's_Bader_charge_e": 1.03, "adatom's_Hirshfeld_moment_muB": 0.0, "change_in_the_work_function_eV": -1.67, "adatom's_rough_share_of_the_motion_along_the_path": 0.98, "atoms_around_the_adatom_A": "Y 0.00 0.00 0.00; Ta -0.73 1.46 -2.50; Ta -0.73 -1.48 -2.50; Ta 1.80 -0.01 -2.49; N 0.11 -0.01 -3.95; Ta -3.23 -0.01 -2.45; Ta 1.78 2.89 -2.45; Ta 1.78 -2.90 -2.45"}}, "clean_surface": {"work_function_eV": {"rev-vdW-DF2": 5.22, "r²SCAN+rVV10": 5.22, "RPBE": 4.92}, "top_layer's_d_band_centre_from_the_Fermi_level_eV": {"rev-vdW-DF2": {"Ta": 1.27}}, "largest_Hirshfeld_moment_of_an_atom_muB": {"rev-vdW-DF2": 0.0, "r²SCAN+rVV10": 0.32, "RPBE": 0.0}}, "free_atom": {"moment_muB": {"rev-vdW-DF2": 1.0, "r²SCAN+rVV10": 1.0, "RPBE": 1.0}}, "notes_on_the_results": {"doubts": ["For the clean slab, the program warned in r²SCAN+rVV10 that a lower magnetic order may exist.", "For the lowest site, saddle of the hop and clean slab, the program warned in r²SCAN+rVV10 that it couldn't confirm the electronic state as the lowest.", "The clean slab is magnetic in r²SCAN+rVV10 (up to 0.32 μB on an atom), but not in rev-vdW-DF2 and RPBE. That magnetism may be an error of the functional, which its values then carry."]}, "run_times": ["r²SCAN+rVV10 relaxation of a clean slab (84 atoms): 3,736 s on 16 vCPUs (AMD EPYC).", "rev-vdW-DF2 relaxation of a clean slab, 2 runs (84 atoms): 76 to 416 s each on 16 vCPUs (AMD EPYC).", "search for sites and paths on the learned potential PET-MAD-S v1.6.0 (85 atoms): 117 s on 8 vCPUs (AMD EPYC).", "rev-vdW-DF2 single points that steer the search in the DFT code, 5 runs (85 atoms): 86 to 647 s each on 16 vCPUs (AMD EPYC 9755, Intel Xeon 6975P-C, Intel Xeon Platinum 8488C).", "search for sites and paths on the learned potential PET-OMat-S v1.0.0, corrected to the DFT points so far, 5 runs (85 atoms): 98 to 1,255 s each on 8 vCPUs (AMD EPYC).", "rev-vdW-DF2 points that settle a minimum, and its search for lower states, in the DFT code, 2 runs (85 atoms): 503 to 718 s each on 16 vCPUs (AMD EPYC).", "rev-vdW-DF2 points that settle a saddle, and its search for lower states, in the DFT code, 3 runs (85 atoms): 319 to 837 s each on 16 vCPUs (AMD EPYC).", "rev-vdW-DF2 single point of a clean slab, with the search for lower states, in the DFT code (84 atoms): 363 s on 16 vCPUs (AMD EPYC).", "rev-vdW-DF2 states of a free atom in the DFT code (1 atoms): 54 s on 8 vCPUs (AMD EPYC 9755).", "rev-vdW-DF2 single points for the adatom's vibrations in the DFT code, 2 runs (85 atoms): 516 to 660 s each on 16 vCPUs (AMD EPYC 9755).", "r²SCAN+rVV10 single point of a clean slab, with the search for lower states, in the DFT code (84 atoms): 2,567 s on 16 vCPUs (AMD EPYC).", "r²SCAN+rVV10 states of a free atom in the DFT code (1 atoms): 197 s on 8 vCPUs (Intel Xeon).", "r²SCAN+rVV10 points that settle a minimum, and its search for lower states, in the DFT code (85 atoms): 2,335 s on 16 vCPUs (AMD EPYC).", "r²SCAN+rVV10 points that settle a saddle, and its search for lower states, in the DFT code (85 atoms): 9,922 s on 16 vCPUs (Intel Xeon).", "RPBE relaxation of a clean slab, 2 runs (84 atoms): 134 to 441 s each on 16 vCPUs (AMD EPYC).", "RPBE single point of a clean slab, with the search for lower states, in the DFT code (84 atoms): 514 s on 16 vCPUs (AMD EPYC).", "RPBE states of a free atom in the DFT code (1 atoms): 54 s on 8 vCPUs (Intel Xeon).", "RPBE points that settle a minimum, and its search for lower states, in the DFT code (85 atoms): 1,337 s on 16 vCPUs (Intel Xeon).", "RPBE points that settle a saddle, and its search for lower states, in the DFT code (85 atoms): 1,595 s on 16 vCPUs (Intel Xeon)."]}